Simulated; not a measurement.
{"series": "Ions by the loss of NMe2 from MoOₙ(NMe2)2, in the gas", "what_changes": "the number of O ligands, n", "about": "These values are gathered from the members' own records, and the series may have further members that aren't given here. A pair of members is compared in the methods that have both. The methods disagree on it if two put it in opposite orders, each by more than any stated margin, and it's otherwise too close to tell if one is within that margin. Signs are counted likewise. A percentage is null where the mean size is within the margin. Agreement between methods doesn't show that they're right.", "quantities": [{"quantity": "the threshold at 0 K of dissociative attachment, with the electron on what is lost, in eV", "methods_and_checks": ["A threshold is the least energy that an electron has to bring for the parts at rest, with no barrier or resonance calculated, and a negative one means that the step gives out energy. Single points in PySCF, in a triple-zeta basis with diffuse functions (quadruple zeta for CCSD(T)), on ωB97X-D3(BJ) structures, with a shared spin–orbit shift and, unless the value is vertical, zero-point energy. A member may never have been made. Each ion has the lowest form that any start reached. Other isomers weren't searched for, and may lie lower. Thresholds of attachment aren't checked against measurements."], "members": [{"member": "e⁻ + Mo(NMe2)2 → Mo(NMe2) + NMe2⁻", "ωB97M-V": 2.65, "PBE0-D3(BJ)": 2.69, "r²SCAN-D4": 2.62, "B2GP-PLYP-D3(BJ)": 2.86, "CCSD(T)": 2.85}, {"member": "e⁻ + MoO(NMe2)2 → MoO(NMe2) + NMe2⁻", "ωB97M-V": 2.82, "PBE0-D3(BJ)": 2.66, "r²SCAN-D4": 2.64, "B2GP-PLYP-D3(BJ)": 3.04}, {"member": "e⁻ + MoO2(NMe2)2 → MoO2(NMe2) + NMe2⁻", "ωB97M-V": 2.78, "PBE0-D3(BJ)": 2.89, "r²SCAN-D4": 2.87, "B2GP-PLYP-D3(BJ)": 3.08}], "agreement": {"margin": 0.05, "all methods": {"on_each_member's_sign": {"agree": 3, "disagree": 0}, "on_each_pair's_order": {"agree": 1, "disagree": 0, "too_close_to_tell": 2}}, "PBE0-D3(BJ) against ωB97M-V": {"on_each_member's_sign": {"agree": 3, "disagree": 0}, "on_each_pair's_order": {"agree": 1, "disagree": 0, "too_close_to_tell": 2}, "mean_difference": -0.00333, "mean_absolute_difference_as_percent_of_the_mean_size": 3.8, "mean_absolute_difference_in_changes_between_members_as_percent_of_their_mean_size": 158.8}, "r²SCAN-D4 against ωB97M-V": {"on_each_member's_sign": {"agree": 3, "disagree": 0}, "on_each_pair's_order": {"agree": 1, "disagree": 0, "too_close_to_tell": 2}, "mean_difference": -0.04, "mean_absolute_difference_as_percent_of_the_mean_size": 3.6, "mean_absolute_difference_in_changes_between_members_as_percent_of_their_mean_size": 158.8}, "B2GP-PLYP-D3(BJ) against ωB97M-V": {"on_each_member's_sign": {"agree": 3, "disagree": 0}, "on_each_pair's_order": {"agree": 2, "disagree": 0, "too_close_to_tell": 1}, "mean_difference": 0.243, "mean_absolute_difference_as_percent_of_the_mean_size": 8.8, "mean_absolute_difference_in_changes_between_members_as_percent_of_their_mean_size": 52.9}}}, {"quantity": "the threshold at 0 K of dissociative ionisation, in eV", "methods_and_checks": ["A threshold is the least energy that an electron has to bring for the parts at rest, with no barrier or resonance calculated, and a negative one means that the step gives out energy. Single points in PySCF, in a triple-zeta basis with diffuse functions (quadruple zeta for CCSD(T)), on ωB97X-D3(BJ) structures, with a shared spin–orbit shift and, unless the value is vertical, zero-point energy. A member may never have been made. Each ion has the lowest form that any start reached. Other isomers weren't searched for, and may lie lower. The check that follows covers only the members that are marked as within it. On 16 measured thresholds of dissociative ionisation (of halomethanes, three hydrides and three carbonyls), ωB97M-V is off by a mean of 0.25 eV (2.1%), which passes the limit of 3% that was set beforehand, as do its trends."], "members": [{"member": "e⁻ + Mo(NMe2)2 → Mo(NMe2)⁺ + NMe2 + 2 e⁻", "ωB97M-V": 9.25, "PBE0-D3(BJ)": 9.18, "r²SCAN-D4": 9.09, "B2GP-PLYP-D3(BJ)": 9.46, "CCSD(T)": 9.43}, {"member": "e⁻ + MoO(NMe2)2 → MoO(NMe2)⁺ + NMe2 + 2 e⁻", "ωB97M-V": 10.4, "PBE0-D3(BJ)": 10.25, "r²SCAN-D4": 10.3, "B2GP-PLYP-D3(BJ)": 10.57}, {"member": "e⁻ + MoO2(NMe2)2 → MoO2(NMe2)⁺ + NMe2 + 2 e⁻", "ωB97M-V": 11.34, "PBE0-D3(BJ)": 11.26, "r²SCAN-D4": 11.12, "B2GP-PLYP-D3(BJ)": 11.21}], "agreement": {"margin": 0.05, "all methods": {"on_each_member's_sign": {"agree": 3, "disagree": 0}, "on_each_pair's_order": {"agree": 3, "disagree": 0}}, "PBE0-D3(BJ) against ωB97M-V": {"on_each_member's_sign": {"agree": 3, "disagree": 0}, "on_each_pair's_order": {"agree": 3, "disagree": 0}, "mean_difference": -0.1, "mean_absolute_difference_as_percent_of_the_mean_size": 1.0, "mean_absolute_difference_in_changes_between_members_as_percent_of_their_mean_size": 3.8}, "r²SCAN-D4 against ωB97M-V": {"on_each_member's_sign": {"agree": 3, "disagree": 0}, "on_each_pair's_order": {"agree": 3, "disagree": 0}, "mean_difference": -0.16, "mean_absolute_difference_as_percent_of_the_mean_size": 1.5, "mean_absolute_difference_in_changes_between_members_as_percent_of_their_mean_size": 5.7}, "B2GP-PLYP-D3(BJ) against ωB97M-V": {"on_each_member's_sign": {"agree": 3, "disagree": 0}, "on_each_pair's_order": {"agree": 3, "disagree": 0}, "mean_difference": 0.0833, "mean_absolute_difference_as_percent_of_the_mean_size": 1.6, "mean_absolute_difference_in_changes_between_members_as_percent_of_their_mean_size": 16.3}}}, {"quantity": "the threshold at 0 K of dissociative attachment, with the electron on what remains, in eV", "methods_and_checks": ["A threshold is the least energy that an electron has to bring for the parts at rest, with no barrier or resonance calculated, and a negative one means that the step gives out energy. Single points in PySCF, in a triple-zeta basis with diffuse functions (quadruple zeta for CCSD(T)), on ωB97X-D3(BJ) structures, with a shared spin–orbit shift and, unless the value is vertical, zero-point energy. A member may never have been made. Each ion has the lowest form that any start reached. Other isomers weren't searched for, and may lie lower. Thresholds of attachment aren't checked against measurements."], "members": [{"member": "e⁻ + Mo(NMe2)2 → Mo(NMe2)⁻ + NMe2", "note": "In the reference determinant of B2GP-PLYP-D3(BJ), Mo(NMe2)⁻ is a mixture of spins (⟨S²⟩ is 6.49, against 6.00 for a pure quintet), which makes B2GP-PLYP-D3(BJ) less sure.", "ωB97M-V": 2.46, "PBE0-D3(BJ)": 2.68, "r²SCAN-D4": 2.63, "B2GP-PLYP-D3(BJ)": 2.81, "CCSD(T)": 2.66}, {"member": "e⁻ + MoO(NMe2)2 → MoO(NMe2)⁻ + NMe2", "note": "In the reference determinant of B2GP-PLYP-D3(BJ), MoO(NMe2)⁻ is a mixture of spins (⟨S²⟩ is 2.22, against 2.00 for a pure triplet), which makes B2GP-PLYP-D3(BJ) less sure.", "ωB97M-V": 2.43, "PBE0-D3(BJ)": 2.44, "r²SCAN-D4": 2.45, "B2GP-PLYP-D3(BJ)": 2.78}, {"member": "e⁻ + MoO2(NMe2)2 → MoO2(NMe2)⁻ + NMe2", "ωB97M-V": 1.63, "PBE0-D3(BJ)": 1.89, "r²SCAN-D4": 1.95, "B2GP-PLYP-D3(BJ)": 2.12}], "agreement": {"margin": 0.05, "all methods": {"on_each_member's_sign": {"agree": 3, "disagree": 0}, "on_each_pair's_order": {"agree": 2, "disagree": 0, "too_close_to_tell": 1}}, "PBE0-D3(BJ) against ωB97M-V": {"on_each_member's_sign": {"agree": 3, "disagree": 0}, "on_each_pair's_order": {"agree": 2, "disagree": 0, "too_close_to_tell": 1}, "mean_difference": 0.163, "mean_absolute_difference_as_percent_of_the_mean_size": 7.5, "mean_absolute_difference_in_changes_between_members_as_percent_of_their_mean_size": 30.1}, "r²SCAN-D4 against ωB97M-V": {"on_each_member's_sign": {"agree": 3, "disagree": 0}, "on_each_pair's_order": {"agree": 2, "disagree": 0, "too_close_to_tell": 1}, "mean_difference": 0.17, "mean_absolute_difference_as_percent_of_the_mean_size": 7.8, "mean_absolute_difference_in_changes_between_members_as_percent_of_their_mean_size": 36.1}, "B2GP-PLYP-D3(BJ) against ωB97M-V": {"on_each_member's_sign": {"agree": 3, "disagree": 0}, "on_each_pair's_order": {"agree": 2, "disagree": 0, "too_close_to_tell": 1}, "mean_difference": 0.397, "mean_absolute_difference_as_percent_of_the_mean_size": 18.3, "mean_absolute_difference_in_changes_between_members_as_percent_of_their_mean_size": 16.9}}}]}